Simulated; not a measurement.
{"formula": "Ti2Nb", "space_group": "P2_1/m", "property": "plasma frequency and Fermi velocity", "method": {"name": "r²SCAN", "program": "The DFT code and BoltzTraP2 26.3.1", "known_error": "In our tests on 28 metals, its plasma frequencies missed the measured ones by 13% in the median and were mostly too high, most of all in the magnets Fe and FeSn, at 1.7 and 2.6 times the measured."}, "notes": ["BoltzTraP2 interpolated the bands from 7619 irreducible k-points. The sums over the Fermi surface are at 300 K, without spin–orbit coupling. The plasma frequency is Drude's, unscreened. All electrons are taken to have one mean free path λ, which isn't calculated. Correlations that make electrons heavier are left out.", "These are the figures of the magnetic order that is given, and can change much with that order."], "caution": "The crystal's structure or ground state is in some doubt; see the notes after the results.", "structure": {"cell": {"a": 8.447, "b": 4.555, "c": 11.49, "beta": 107.91}, "sites": [["Ti", "2e", 0.0722, 0.25, 0.4668], ["Ti", "2e", 0.0776, 0.25, 0.9721], ["Ti", "2e", 0.4037, 0.25, 0.8664], ["Ti", "2e", 0.4092, 0.25, 0.36], ["Ti", "2e", 0.4072, 0.25, 0.614], ["Ti", "2e", 0.4144, 0.25, 0.1123], ["Ti", "2e", 0.7319, 0.25, 0.5564], ["Ti", "2e", 0.7341, 0.25, 0.8086], ["Nb", "2e", 0.0706, 0.25, 0.718], ["Nb", "2e", 0.0803, 0.25, 0.2246], ["Nb", "2e", 0.7443, 0.25, 0.0592], ["Nb", "2e", 0.7454, 0.25, 0.3119]], "relaxed_in": "r²SCAN", "starting_structure": "a calculated one from the Open Quantum Materials Database"}, "values": {"plasma_frequency_eV": 2.03, "rms_fermi_velocity_1e5_m_per_s": 1.56, "resistivity_times_mean_free_path_1e-16_ohm_m2": 21.0, "lowest_plasma_frequency_eV": 1.83, "highest_plasma_frequency_eV": 2.24, "resistivity_times_mean_free_path_along_best_axis_1e-16_ohm_m2": 17.5, "resistivity_times_mean_free_path_along_worst_axis_1e-16_ohm_m2": 24.5, "spin_polarisation_of_current_percent": 2}, "ground_state": {"method": "r²SCAN", "program": "dft", "energy_above_hull_meV_per_atom": 60, "magnetic_order": "ferrimagnetic", "kind_of_order_is_decided_in_this_method": false}, "notes_on_the_results": {"notes": ["The plasma frequency is 2.24 eV along b, 1.99 at 3° from the normal to the ab plane and 1.83 at 3° from a, with a root mean square of 2.03.", "The resistivity times λ is 17.5 × 10⁻¹⁶ Ω m² along b, 22.2 at 6° from the normal to the ab plane and 24.5 at 6° from a, with a harmonic mean of 21.0.", "The mean plasma frequency is 1.45 eV for the majority spin and 1.42 eV for the minority spin, which add in squares. In these sums the two spins have 0.59 and 0.55 states per eV and atom, with root-mean-square velocities of 1.55 and 1.57 × 10⁵ m/s. With one relaxation time, the current's spin polarisation is 2%, in favour of the majority spin.", "The remaining notes are on the crystal's structure and ground state.", "DFT often gives a metal weak moments that the real one lacks, so this one's may not be real."]}, "run_times": {"this_property": ["r²SCAN single point with band energies, 45 runs (24 atoms, 216 k-points, spin-polarised): from 87 s (bands at 52 k-points) to 9.4 min (bands at 302 k-points) on 16 vCPUs, summing to 2.9 h.", "BoltzTraP2, band interpolation and Boltzmann transport, 5 runs (24 atoms): from 6 s (44 bands, 52 irreducible k-points) to 57 s (46 bands, 2,716 irreducible k-points) on 4 vCPUs, summing to 92 s.", "BoltzTraP2, band interpolation and Boltzmann transport (24 atoms, 46 bands, 7,619 irreducible k-points): 4.3 min on 32 vCPUs (AMD EPYC).", "Together these used 48 vCPU-hours."]}}